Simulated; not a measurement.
{"formula": "AgHgPO4", "space_group": "Fdd2", "property": "elastic stiffness", "method": {"name": "r²SCAN, from the stresses under strains of about 1% with the atoms relaxed, at 0 K", "program": "dft", "known_error": "In our tests of r²SCAN on semiconductors and insulators without moments, the bulk modulus was typically 6% from the measured one (167 crystals), and the shear modulus 4%, mostly too high (57)."}, "notes": ["The constants are the independent ones, in Voigt's notation, with x along a and y in the plane of a and b.", "The values leave out spin–orbit coupling.", "The remaining notes are on the crystal's structure and ground state.", "r²SCAN puts Cu's and Ag's filled d levels too high, so such a compound's gap is typically 0.8 to 1.5 eV too narrow, and can close."], "caution": "Some of these results are doubtful; see the notes after them.", "values": {"bulk_modulus_GPa": null, "shear_modulus_GPa": null, "young_modulus_GPa": null, "poisson_ratio": null, "elastically_stable": null, "elastic_constants_GPa": {"C11": 92.0, "C12": 115, "C13": 56.6, "C22": 238, "C23": 90.3, "C33": 55.0, "C44": 12.9, "C55": 0.6, "C66": 33.4}, "density_g_per_cm3": 6.99}, "structure": {"cell": {"a": 5.869, "b": 11.789, "c": 11.086}, "sites": [["Ag", "8a", 0, 0, 0], ["Hg", "8a", 0, 0, 0.3898], ["P", "8a", 0, 0, 0.6979], ["O", "16b", 0.088, 0.1805, 0.0271], ["O", "16b", 0.1167, 0.3298, 0.86]], "relaxed_in": "r²SCAN", "starting_structure": "a calculated one, made by putting other elements into a structure from the Materials Project or the Crystallography Open Database and relaxing it with the learned potential PET-OMat"}, "ground_state": {"method": "r²SCAN", "program": "dft", "energy_above_hull_meV_per_atom": 9, "magnetic_order": "none"}, "notes_on_the_results": {"notes": ["Hill's mean would give a bulk modulus of 72.0 GPa and a shear modulus of 10.1 GPa. Those may be far off, and don't count as results, since the strain ε₅ costs too little to tell whether the crystal is mechanically stable."]}, "run_times": {"this_property": ["r²SCAN relaxation in a fixed cell for the elastic constants, 4 runs (14 atoms, 7×7×7 k-mesh): from 3.1 min (8 steps) to 3.8 min (6 steps) on 4 vCPUs (Intel Xeon), summing to 14 min.", "r²SCAN relaxation in a fixed cell for the elastic constants, 2 runs (14 atoms, 7×7×7 k-mesh): 10 s (1 step) and 31 s (6 steps) on 16 vCPUs (AMD EPYC).", "r²SCAN relaxation in a fixed cell for the elastic constants (14 atoms, 7×7×7 k-mesh, 7 steps): 5 s on one H100 GPU.", "r²SCAN single point for the elastic constants (14 atoms, 7×7×7 k-mesh): 3 s on one H100 GPU.", "Together these used 67 vCPU-minutes and 8 s of an H100."]}}